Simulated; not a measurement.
{"formula": "PtRhF6", "space_group": "P-1", "property": "magnetic ground state among collinear orders", "method": {"name": "r²SCAN", "program": "dft", "known_error": "On insulators without a U in our tests, it told rightly whether a magnet has a net moment or is an antiferromagnet in 124 of 135, missed measured ordered moments by 0.4 μB on average, and gave an order to 9 of 22 that really have none. Its competing phases and elements may have used one too. Put on one zero, their energies agreed within 0.13 meV per atom in nine of ten, but about one magnetic run in fifty ended in another state."}, "notes": ["The moments are spins alone, and a site's is that within a sphere whose radius is about 0.4 of its atom's shortest bond.", "A label such as F3 counts that element's sites, in the structure's order.", "The values with spin–orbit coupling rest on a further run, with no atom moved and the spins started along c. All the others leave it out.", "The magnetic orders were compared without spin–orbit coupling, which is strong on Pt, and can change which is lowest."], "caution": "Some of these results are doubtful; see the notes after them.", "values": {"magnetic_order": "antiferromagnetic", "kind_of_order_is_decided_in_this_method": false, "net_moment_μB_per_formula_unit": 0.0, "site_moments_μB": {"Pt": [0.52, -0.52], "Rh": [0.07, -0.07], "F3": [0.1, -0.1]}, "with_spin_orbit": {"sizes_of_spin_moments_μB": {"Pt": 0.51}}, "without_it_on_the_same_k_points": {"sizes_of_spin_moments_μB": {"Pt": 0.52}}, "list_of_orders": [{"order": "parallel spins (0.4 μB on Pt and 0.3 μB on Rh)", "energy_meV_per_magnetic_atom": 0}, {"order": "spins opposed in 1/6 of the Pt–Rh pairs at 3.71 Å, 1/3 of the Pt–Pt pairs at 4.97 Å and 1/3 at 5.51 Å (0.4 μB on Pt and 0.2 μB on Rh)", "energy_meV_per_magnetic_atom": 30}, {"order": "spins opposed in 2/3 of the Pt–Pt pairs at 4.97 Å and 2/3 at 5.51 Å", "energy_meV_per_magnetic_atom": 42}]}, "structure": {"cell": {"a": 4.894, "b": 4.965, "c": 5.338, "alpha": 65.05, "beta": 89.81, "gamma": 60.94}, "sites": [["Pt", "1a", 0, 0, 0], ["Rh", "1f", 0.5, 0, 0.5], ["F", "2i", 0.0896, 0.165, 0.2525], ["F", "2i", 0.2473, 0.1705, 0.7502], ["F", "2i", 0.4338, 0.4654, 0.2641]], "relaxed_in": "r²SCAN", "starting_structure": "a calculated one from the Alexandria database"}, "ground_state": {"method": "r²SCAN", "program": "dft", "energy_above_hull_meV_per_atom": 36}, "notes_on_the_results": {"notes": ["By their coarse meshes of k-points, the list's energies can be several meV off.", "The crystal's relaxation began in space group R-3 with 8 atoms in the primitive cell, and didn't keep that symmetry.", "The magnetic order is undecided, since the states that were compared may fill their orbitals differently. The values are for the one that ends lowest. Spins are opposed in half of the Pt–Pt pairs at 4.89 Å and in half at 4.96 Å. The spins form (111) layers 3.6 Å apart, two up and two down.", "This is the lowest state found from ten collinear starts. The list's distances and energies, per Pt, are from rougher runs with fewer k-points, on the structure relaxed from parallel spins. The order that ends lowest has 1/3 of Pt–Pt at 4.97 Å and 1/3 at 5.51 Å opposed. With the two compared states relaxed and with the full k-points, this state lies 146 meV per Pt below parallel spins. The list leaves out further states, from +78 up.", "This order ends lower than any in the list, after a relaxation that strains the crystal by up to 3.7% and shifts atoms by up to 0.12 Å.", "This order drops a symmetry axis through the Pt and Rh ions, whose partly filled d level can then take a filling of its orbitals that parallel spins may have missed. So its difference from parallel spins may not be a coupling of the spins, and the order is in doubt.", "Without a U, the gap in r²SCAN of a compound with moments on an open d shell can be several times too narrow."]}}